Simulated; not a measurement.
{"formula": "Y2Co3Ge5", "space_group": "Ibam", "property": "orbital make-up of the electronic states", "method": {"name": "r²SCAN, with Löwdin's projections of the states", "program": "our DFT code", "known_error": "In our tests on 61 crystals, our DFT code and VASP agreed within 0.05 eV on a centre and 1 point on a share nine times in ten, but another choice of orbitals often changes a share by 10 to 60% of itself, and typically moves a centre by 0.1 eV, or by 0.3 for an early metal's d and 0.7 for a metal's p."}, "notes": ["Our DFT code projects the states on free atoms' orbitals, made orthogonal by Löwdin's method, and our own script averages over energy, so counts and shares are approximate.", "A shell's centre is the mean energy of the middle 80% of its filled states, over all its element's atoms, and its marks are the means around their 10% and 90% points. Its count includes its share of the bonds, so a formally empty shell has one too.", "Energies are from the Fermi level, and states are counted down to −12 eV, or −17 for Y 4d, Ge 4s and Ge 4p. A shell may have gaps between its marks, so its centre is a mean and needn't be a level. Weight in a distant band can pull a mark far out, and the centre too.", "Densities of states are of both spins, and are converged to about 5%, except beside narrow peaks and in dips. Those at the Fermi level are averaged over about 0.1 eV, so beside a steep edge they take in its tail.", "The rest of the states lies in shells that aren't named, such as most elements' outer s, or in no orbital, as between the atoms. Most metals' empty p shells aren't projected on, so their neighbours' counts and shares take in part of that weight.", "The d shell of Y is wide enough to take in part of the neighbours' states, so its weight in the filled states and at the Fermi level can be too high.", "The remaining notes are on the crystal's structure and ground state.", "r²SCAN can give a metal moments that are too large, or that the real one lacks, and can choose the wrong order."], "values": {"filled_shells": {"Y 4d": {"electrons_per_atom": 2.2, "centre_eV": -2.97, "lower_mark_eV": -8.8, "upper_mark_eV": -0.5}, "Co 3d": {"electrons_per_atom": 8.0, "centre_eV": -1.73, "lower_mark_eV": -3.5, "upper_mark_eV": -0.7}, "Ge 4s": {"electrons_per_atom": 1.4, "centre_eV": -9.05, "lower_mark_eV": -11.7, "upper_mark_eV": -4.5}, "Ge 4p": {"electrons_per_atom": 2.9, "centre_eV": -3.64, "lower_mark_eV": -7.7, "upper_mark_eV": -1.1}}, "states_at_the_fermi_level_per_eV_per_atom": 0.47, "mean_states_per_eV_per_atom_in_ranges_from_the_fermi_level": {"−1.5 to 0 eV": 1.05, "−0.3 to 0 eV": 0.5, "0 to 0.3 eV": 0.38, "0 to 1.5 eV": 0.34}, "shares_at_the_fermi_level_percent": {"Co 3d": 47, "Ge 4p": 25, "Y 4d": 20, "Ge 4s": 3, "the rest": 5}, "states_at_the_fermi_level_per_eV_per_atom_of_its_element": {"Y 4d": 0.48, "Co 3d": 0.74, "Ge 4s": 0.029, "Ge 4p": 0.23}}, "structure": {"cell": {"a": 9.609, "b": 11.604, "c": 5.775}, "sites": [["Y", "8j", 0.2345, 0.3639, 0], ["Co", "4a", 0, 0, 0.25], ["Co", "8j", 0.1056, 0.639, 0], ["Ge", "4b", 0.5, 0, 0.25], ["Ge", "8g", 0, 0.2282, 0.25], ["Ge", "8j", 0.1632, 0.0948, 0]], "relaxed_in": "r²SCAN", "starting_structure": "a calculated one from the Materials Project"}, "ground_state": {"method": "r²SCAN", "program": "our DFT code", "energy_above_hull_meV_per_atom": 0, "magnetic_order": "ferromagnetic"}, "notes_on_the_results": {"notes": ["Within 1.5 eV of the Fermi level the density of states, per eV and atom and averaged over about 0.1 eV, is highest (1.89) at −1.35 eV. It stays above half of that from −2.18 to −0.78 eV. Within 1.5 eV of the Fermi level it is lowest (0.27) at +0.65 eV.", "The remaining notes are on the crystal's structure and ground state.", "The crystal's relaxation began in space group C2/c with 20 atoms in the primitive cell, and ended within 0.03 Å of the higher symmetry of space group Ibam."]}, "run_times": {"this_property": ["Our DFT code, r²SCAN single point with density of states (20 atoms, 175 k-points, 1,053-point k-mesh for the density of states, spin-polarised): 3.9 min on 16 vCPUs (AMD EPYC)."]}}